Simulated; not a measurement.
{"material": "amorphous SiO₂/largely crystalline HfO₂ with an oxide layer of 75% Mg and 25% La", "family": "dipole layers between amorphous silica and largely crystalline hafnia", "design": {"dopant": "La", "codopant": "Mg", "share": 75}, "added_cations_1e14_per_cm2": {"La": 1.81, "Mg": 5.44}, "method": "Learned potentials made this structure. NEP89 quenched the two films, and PET-MAD relaxed them, and then, with every mass set to 25 u, melted the middle of the stack at 5000 K, held it at 3200 K for 4.5 ps, cooled it to 1400 K in 9 ps and then to 100 K, and relaxed it. r²SCAN at 500 eV (PAW, Γ point, dipole correction) then relaxed it for up to 12 steps, towards 0.12 eV/Å. Atoms tagged 0 stayed where the potentials put them, and those tagged 2 moved as one body. The undoped stacks' and crystalline oxides' values were calculated beforehand in the DFT code, with the same PAW files. A threshold shift is the vacuum step of a blank, which is the same stack with a layer of HfO₂, less this stack's.", "check_against_measurements": "This method missed its check: for six elements, differences between mean shifts were 0.32 V off, where 0.25 was allowed and predicting no change gives 0.44. That supports a large change's direction, and not its size. The other quantities are unchecked.", "limits": "There is no silicon channel, gate metal or fixed charge, and the layer was put at the interface by hand. The potentials have no explicit long-range electrostatics. PET-MAD's energies favour large dipoles more than r²SCAN's do, so it probably exaggerates differences between layers. The slab's free faces can set its gap. The melt's height is fixed by an assumed volume for each oxide, which the added thickness mostly repeats.", "note": "This is one small glass. Its step scatters from glass to glass by 0.6 to 1.2 V, depending on the layer, so only the mean of many is a prediction. A state's shares are as the DFT code divides it among the atoms, and another division would give other shares.", "zero_of_the_shifts": "The blank only adds HfO₂ to HfO₂, which should shift nothing, yet its vacuum step lies 0.26 ± 0.05 V from that of the stack with no layer, for an unknown cause. So the zero of these shifts is unsure by about that much, and those from the blank were mostly more negative than the measured ones.", "threshold_shift_of_all_cells_V": {"mean": -0.414, "standard_error": 0.083, "cells": 127, "mean_from_the_stack_with_no_layer": -0.152}, "r2SCAN": {"vacuum_step_hafnia_less_silica_eV": -0.548, "slab_gap_eV": 3.79, "highest_filled_state_shares": {"Si": 0.0, "O": 0.95, "Hf": 0.04, "La": 0.0, "Mg": 0.01}, "lowest_empty_state_shares": {"Si": 0.01, "O": 0.48, "Hf": 0.48, "La": 0.02, "Mg": 0.02}, "threshold_shift_V": -0.612, "largest_force_left_eV_per_angstrom": 0.082, "dopants": {"La": {"effective_coordination_number": 5.35, "oxygen_bond_angstrom": 2.426, "share_of_its_oxygens_on_Si": 0.64, "share_of_its_oxygens_on_Hf": 0.45}, "Mg": {"effective_coordination_number": 4.21, "oxygen_bond_angstrom": 2.01, "share_of_its_oxygens_on_Si": 0.45, "share_of_its_oxygens_on_Hf": 0.64}}, "Si_O_Si_bridges": 41, "oxygens_on_one_Si": 14, "O_O_bonds": 0}, "structure_from_the_learned_potentials": {"cell_angstrom": [10.5, 10.5, 29.0], "elements": "Si Si O O Si O Si O Si Si O O O O O O Si O O Si O O Si O O O O O Si O O O O Si O O Si Si O O Si O Si Si O O Si Si O O O O O O Si O O O O O O O Si O O Si O Si Si O O Si O O O O O O Hf O Hf O O O Hf O O O O O O O Hf O O Hf O O O Hf O Hf Hf Hf Hf O Hf O Hf Hf O Hf O O O O O Hf O O Hf Hf O O Hf Hf O O O O O O O O O Hf Hf O O O Hf O Hf Hf O La O O La O Mg Mg Mg Mg O O O O Mg Mg O", "tags": "01010000111000011101111001001111111001100001110001010110001110011110111022211112211121111122122211112122122121122121211221212111121112221121111211111111111111111", "positions_angstrom": [[4.026, 0.804, 6.303], [7.5, 3.247, 12.129], [7.85, 9.579, 5.457], [7.804, 6.316, 10.234], [6.425, 9.243, 6.214], [7.815, 1.216, 8.671], [9.622, 6.257, 6.132], [5.628, 2.714, 8.95], [4.553, 7.963, 11.004], [4.328, 3.094, 12.135], [0.344, 8.456, 10.633], [0.784, 2.546, 5.612], [5.471, 4.987, 5.663], [0.204, 5.222, 5.432], [9.85, 6.064, 7.751], [5.581, 7.674, 9.757], [6.82, 1.938, 9.689], [2.056, 9.416, 9.036], [6.724, 6.075, 7.724], [6.452, 6.358, 9.31], [10.054, 4.894, 9.918], [3.338, 3.814, 13.133], [9.08, 5.579, 10.988], [9.876, 7.841, 5.785], [8.093, 5.905, 5.622], [4.651, 9.504, 11.459], [2.8, 4.302, 5.551], [1.184, 4.244, 7.625], [4.867, 7.034, 13.894], [6.26, 0.854, 10.743], [1.449, 6.559, 9.082], [3.865, 3.474, 10.601], [8.322, 2.246, 13.114], [4.679, 3.963, 9.274], [5.541, 5.166, 9.871], [3.598, 0.368, 7.836], [8.024, 10.09, 8.58], [1.692, 8.041, 9.805], [5.179, 7.077, 12.259], [4.524, 2.376, 6.147], [1.084, 0.961, 5.915], [5.212, 10.276, 5.83], [9.383, 9.387, 6.027], [9.716, 9.579, 10.941], [9.126, 9.512, 12.461], [5.924, 3.474, 12.425], [1.238, 4.073, 6.013], [2.177, 0.593, 8.625], [4.113, 4.438, 7.804], [6.35, 10.467, 13.295], [6.049, 7.687, 5.816], [2.995, 7.655, 10.756], [2.629, 0.649, 5.434], [8.359, 9.391, 10.006], [9.313, 8.549, 16.132], [6.734, 9.429, 7.817], [9.28, 9.691, 7.632], [1.032, 0.646, 7.503], [7.697, 2.965, 10.547], [4.325, 1.455, 12.429], [1.06, 1.148, 12.788], [10.432, 10.447, 5.334], [4.257, 4.004, 6.246], [10.262, 0.548, 10.592], [3.637, 6.138, 14.423], [0.901, 1.57, 11.202], [2.083, 1.42, 9.994], [0.467, 5.274, 8.645], [5.417, 0.3, 12.001], [0.452, 3.07, 11.283], [8.624, 9.847, 15.418], [6.55, 6.152, 6.13], [5.443, 9.799, 22.854], [7.909, 8.38, 21.512], [2.894, 9.923, 22.968], [4.112, 2.908, 18.882], [5.708, 9.209, 17.012], [0.206, 1.108, 21.01], [2.462, 2.618, 17.53], [10.416, 9.95, 23.011], [9.745, 1.376, 22.658], [9.647, 6.656, 12.017], [0.127, 8.326, 21.008], [0.231, 8.639, 16.996], [9.512, 4.714, 22.525], [1.378, 6.343, 15.655], [5.504, 4.115, 16.755], [8.637, 6.672, 19.774], [5.407, 8.091, 20.624], [0.129, 4.846, 20.863], [3.005, 6.58, 22.895], [7.933, 4.528, 21.341], [4.85, 1.003, 18.89], [0.508, 3.039, 22.804], [8.378, 6.406, 22.986], [6.665, 9.984, 21.285], [8.666, 1.479, 17.441], [2.342, 9.892, 15.409], [5.398, 5.038, 20.821], [2.441, 4.466, 14.798], [5.473, 1.324, 21.049], [4.797, 8.019, 18.525], [4.148, 8.262, 22.406], [1.838, 3.035, 21.279], [7.556, 10.302, 17.637], [2.661, 8.289, 20.992], [1.55, 9.986, 21.361], [0.965, 1.153, 17.222], [4.2, 1.076, 22.659], [10.183, 1.294, 18.885], [0.99, 6.923, 19.251], [9.57, 8.055, 22.563], [0.318, 6.466, 22.867], [3.726, 9.802, 19.013], [2.738, 4.828, 21.051], [1.02, 9.918, 19.253], [5.726, 1.766, 23.666], [5.22, 4.738, 18.603], [0.42, 4.19, 14.433], [8.596, 2.986, 23.367], [6.874, 6.354, 21.468], [9.906, 5.381, 15.71], [7.984, 0.896, 21.937], [6.015, 6.561, 17.902], [4.268, 4.963, 22.56], [9.825, 8.205, 19.053], [8.974, 10.073, 19.184], [1.378, 2.742, 19.23], [10.341, 5.172, 17.644], [3.424, 3.04, 22.729], [9.249, 7.263, 15.121], [6.115, 1.306, 17.288], [9.235, 2.787, 19.731], [5.496, 6.792, 22.842], [2.678, 1.171, 21.137], [1.631, 6.49, 21.297], [9.078, 4.685, 19.296], [6.407, 10.187, 19.32], [5.956, 4.319, 23.346], [3.015, 8.006, 17.175], [2.11, 9.896, 17.546], [6.303, 6.63, 14.514], [1.979, 6.277, 17.675], [6.785, 2.833, 22.427], [3.682, 6.208, 18.82], [7.916, 7.573, 12.985], [8.361, 8.288, 17.443], [7.22, 4.21, 18.716], [4.816, 0.01, 15.384], [4.362, 8.505, 14.322], [8.286, 0.346, 13.627], [1.67, 0.992, 14.572], [7.258, 3.012, 17.066], [6.553, 5.663, 16.183], [8.442, 4.594, 12.21], [2.642, 4.524, 16.925], [2.5, 2.535, 15.39], [3.535, 0.92, 17.263], [10.142, 3.184, 12.964], [2.626, 7.906, 15.153], [8.174, 4.522, 15.925]]}, "structure_after_r2SCAN": {"cell_angstrom": [10.5, 10.5, 29.0], "elements": "Si Si O O Si O Si O Si Si O O O O O O Si O O Si O O Si O O O O O Si O O O O Si O O Si Si O O Si O Si Si O O Si Si O O O O O O Si O O O O O O O Si O O Si O Si Si O O Si O O O O O O Hf O Hf O O O Hf O O O O O O O Hf O O Hf O O O Hf O Hf Hf Hf Hf O Hf O Hf Hf O Hf O O O O O Hf O O Hf Hf O O Hf Hf O O O O O O O O O Hf Hf O O O Hf O Hf Hf O La O O La O Mg Mg Mg Mg O O O O Mg Mg O", "tags": "01010000111000011101111001001111111001100001110001010110001110011110111022211112211121111122122211112122122121122121211221212111121112221121111211111111111111111", "positions_angstrom": [[4.026, 0.804, 6.303], [7.486, 3.343, 12.045], [7.85, 9.579, 5.457], [7.743, 6.406, 10.226], [6.425, 9.243, 6.214], [7.815, 1.216, 8.671], [9.622, 6.257, 6.132], [5.628, 2.714, 8.95], [4.502, 8.063, 10.843], [4.32, 3.15, 12.065], [0.337, 8.468, 10.595], [0.784, 2.546, 5.612], [5.471, 4.987, 5.663], [0.204, 5.222, 5.432], [9.85, 6.064, 7.751], [5.502, 7.696, 9.605], [6.861, 2.002, 9.663], [2.029, 9.41, 8.969], [6.724, 6.075, 7.724], [6.41, 6.378, 9.284], [10.036, 5.014, 9.938], [3.341, 3.925, 13.015], [9.042, 5.702, 10.982], [9.876, 7.841, 5.785], [8.093, 5.905, 5.622], [4.608, 9.64, 11.162], [2.8, 4.302, 5.551], [1.184, 4.244, 7.625], [4.7, 7.288, 13.734], [6.358, 0.953, 10.765], [1.458, 6.566, 9.026], [3.825, 3.471, 10.536], [8.285, 2.308, 12.996], [4.682, 3.968, 9.258], [5.53, 5.176, 9.869], [3.598, 0.368, 7.836], [8.024, 10.09, 8.58], [1.662, 8.048, 9.743], [5.14, 7.245, 12.12], [4.524, 2.376, 6.147], [1.084, 0.961, 5.915], [5.212, 10.276, 5.83], [9.383, 9.387, 6.027], [9.73, 9.608, 10.903], [9.147, 9.615, 12.414], [5.908, 3.546, 12.341], [1.238, 4.073, 6.013], [2.177, 0.593, 8.625], [4.113, 4.438, 7.804], [6.295, 10.386, 13.147], [6.049, 7.687, 5.816], [2.954, 7.69, 10.699], [2.629, 0.649, 5.434], [8.346, 9.386, 10.005], [9.101, 8.639, 15.882], [6.734, 9.429, 7.817], [9.28, 9.691, 7.632], [1.032, 0.646, 7.503], [7.713, 3.095, 10.456], [4.335, 1.504, 12.382], [0.865, 1.324, 12.763], [10.432, 10.447, 5.334], [4.257, 4.004, 6.246], [10.28, 0.557, 10.487], [3.52, 6.321, 14.224], [0.879, 1.604, 11.128], [2.134, 1.365, 10.023], [0.467, 5.274, 8.645], [5.391, 0.339, 11.879], [0.471, 3.114, 11.058], [8.466, 9.988, 15.228], [6.55, 6.152, 6.13], [5.17, 9.971, 22.512], [7.636, 8.552, 21.17], [2.621, 10.094, 22.625], [3.895, 3.084, 18.558], [5.44, 9.418, 16.664], [-0.074, 1.291, 20.666], [2.254, 2.804, 17.259], [10.144, 10.122, 22.668], [9.472, 1.548, 22.316], [9.547, 6.797, 12.011], [-0.145, 8.506, 20.668], [0.013, 8.714, 16.741], [9.239, 4.885, 22.183], [1.187, 6.5, 15.326], [5.262, 4.381, 16.387], [8.374, 6.814, 19.473], [5.145, 8.279, 20.299], [-0.14, 5.002, 20.521], [2.732, 6.752, 22.553], [7.66, 4.7, 20.999], [4.638, 1.163, 18.561], [0.236, 3.211, 22.462], [8.105, 6.577, 22.643], [6.392, 10.156, 20.942], [8.416, 1.66, 17.055], [2.079, 10.063, 15.17], [5.136, 5.192, 20.473], [2.346, 4.633, 14.589], [5.2, 1.495, 20.707], [4.569, 8.21, 18.196], [3.875, 8.434, 22.064], [1.565, 3.207, 20.936], [7.319, 10.465, 17.253], [2.388, 8.461, 20.65], [1.277, 10.157, 21.019], [0.718, 1.327, 16.794], [3.927, 1.248, 22.316], [9.916, 1.469, 18.509], [0.732, 7.095, 18.932], [9.297, 8.227, 22.22], [0.045, 6.637, 22.524], [3.503, 9.968, 18.742], [2.466, 4.999, 20.709], [0.766, 10.148, 18.928], [5.453, 1.938, 23.324], [4.955, 4.931, 18.259], [0.337, 4.247, 14.227], [8.323, 3.157, 23.024], [6.601, 6.526, 21.126], [9.722, 5.496, 15.358], [7.711, 1.067, 21.594], [5.825, 6.76, 17.686], [3.995, 5.135, 22.218], [9.54, 8.338, 18.746], [8.737, 10.236, 18.782], [1.097, 2.892, 18.887], [10.083, 5.353, 17.306], [3.152, 3.212, 22.387], [9.046, 7.389, 14.85], [5.867, 1.493, 16.922], [8.95, 2.933, 19.374], [5.224, 6.964, 22.5], [2.405, 1.343, 20.795], [1.359, 6.661, 20.955], [8.812, 4.834, 18.96], [6.186, 10.36, 18.965], [5.684, 4.49, 23.004], [2.791, 8.194, 16.861], [1.892, 10.041, 17.281], [6.136, 7.014, 14.408], [1.73, 6.489, 17.359], [6.513, 3.005, 22.085], [3.439, 6.412, 18.49], [7.701, 7.789, 12.773], [8.096, 8.378, 17.141], [6.968, 4.385, 18.335], [4.473, 0.281, 15.059], [4.053, 8.739, 13.98], [8.202, 0.441, 13.491], [1.233, 1.218, 14.668], [6.999, 3.199, 16.678], [6.437, 5.917, 15.974], [8.438, 4.668, 12.16], [2.426, 4.714, 16.692], [2.425, 2.688, 15.166], [3.276, 1.073, 17.017], [10.146, 3.196, 12.76], [2.348, 8.109, 14.827], [7.967, 4.69, 15.556]]}, "run_times": ["melt and quench of 2 cells with the learned potential PET-MAD, 64 runs (161 atoms): 1,964 to 5,217 s each on 4 vCPUs (AMD EPYC, Intel Xeon).", "r²SCAN relaxation, 127 runs (161 atoms): 102 to 968 s each on 16 vCPUs (AMD EPYC, Intel Xeon).", "HSE06 single point, 4 runs (161 atoms): 380 to 702 s each on 16 vCPUs (AMD EPYC, Intel Xeon)."]}